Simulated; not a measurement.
{"formula": "AcMnO2S", "space_group": "Cmcm", "property": "magnetocrystalline anisotropy and orbital moments", "method": {"name": "r²SCAN with spin–orbit coupling, in the projected form, by second variation", "program": "dft", "known_error": "Our tests hardly cover such a crystal, and so don't give its error. r²SCAN has no unique form for spins that can tilt. On 60 random magnets with small cells, in the DFT code but with older PAW data and coarser k-meshes, the spin–orbit part in its multicollinear form, which we trust less, differed from the projected form's by a median of 21%, and had the other sign for 6. In the projected form, second variation came within 10% of self-consistent runs for 56 of the 58 of those that had both."}, "notes": ["With so heavy an element, second variation can be a third off a self-consistent result.", "None of the insulators with first-row d³ or high-spin d⁵ ions that we set against measurement had a measured anisotropy over 0.3 meV per magnetic atom. Where the calculated one was larger, PBE and r²SCAN have differed by as much as a factor of two or three.", "The anisotropy is for 0 K, and includes the dipolar energy. We haven't tested the orbital moments against measurements.", "The remaining notes are on the crystal's structure and ground state.", "r²SCAN can choose the wrong magnetic order, or give one to a crystal that really has none."], "caution": "Some of these results are doubtful; see the notes after them.", "values": {"anisotropy_constant_MJ_per_m3": 1.06, "anisotropy_energy_meV_per_magnetic_atom": 0.61, "easy_axis": "[−0.05 1 0]", "direction_is_clear_of_the_known_error": null, "orbital_moments_μB": {"spins along [−0.05 1 0]": {"Mn": -0.018}, "spins along [1 0.01 0]": {"Mn": 0.0}}}, "structure": {"cell": {"a": 5.739, "b": 11.878, "c": 5.395}, "sites": [["Mn", "4c", 0, 0.003, 0.25], ["Ac", "4c", 0, 0.6388, 0.25], ["O", "8e", 0.2304, 0, 0], ["S", "4c", 0, 0.2317, 0.25]], "relaxed_in": "r²SCAN", "starting_structure": "a calculated one from the Alexandria database"}, "ground_state": {"method": "r²SCAN", "program": "dft", "energy_above_hull_meV_per_atom": 11, "magnetic_order": "antiferromagnetic"}, "notes_on_the_results": {"notes": ["In the calculated order, spins are opposed in all of the Mn–Mn pairs at 2.70 Å. The real crystal's pattern can be another.", "These values may be far off, even in sign, since it is an insulator whose Mn has 4 of one spin's d orbitals, and none of the other's, over 80% full.", "Spin–orbit coupling is added to the collinear state by second variation. In r²SCAN the spin moments within atomic spheres are Mn ±3.08, S ±0.08 μB. Without spin–orbit coupling, and on a rough k-mesh, the gap is about 2.2 eV.", "The easiest direction comes out as [−0.05 1 0]. Spins along [1 0.01 0] cost 0.61 meV per magnetic atom more, and along c, the hardest, 0.62. The barrier between the first two is K = 1.06 MJ/m³. The order has less symmetry than the crystal, and this is for the domain whose spins are reversed by the shortest step along [1 −1 0] and kept by that along [110].", "In meV per magnetic atom, the energy along [1 0.01 0] less that along [−0.05 1 0] is made of +0.61 from spin–orbit coupling in second variation and +0.00 from the dipolar fields between the atoms (without a sample's shape). Half the change in each element's spin–orbit energy is Mn +0.60, Ac +0.03, O −0.01, S −0.01. That splits what two elements cause together equally between them, and would add up to the first part if second order were exact.", "Orbital moments are means over a site's atoms, projected on orthogonalised (Löwdin) atomic orbitals, in second variation, and positive where parallel to the atom's spin.", "The dipolar part is summed over the spin density of the run without spin–orbit coupling. It leaves out each atom's field on itself, taking an atom to be all the points that lie nearest to it. With touching spheres as the atoms, it would be +0.03 meV per magnetic atom, in place of +0.00.", "In its projected form, r²SCAN sees the spin density only along the direction that is being tested, so a tilt of the spins away from that direction has no exchange field.", "The finest k-mesh has 256 points, with a smearing of 0.05 eV. The directions are compared by their free energies at that smearing. The PAW data and the cutoff, of 594 eV, are the defaults of the DFT code.", "The remaining notes are on the crystal's structure and ground state.", "Without a U, the gap in r²SCAN of a compound with moments on an open d shell can be several times too narrow."]}, "run_times": {"this_property": ["r²SCAN single point (20 atoms, 32 k-points, spin-polarised): 2.1 min on 4 vCPUs (Intel Xeon).", "NumPy and SciPy, dipolar sum over the spin density: 50 s on 4 vCPUs (Intel Xeon).", "r²SCAN single point with force-theorem magnetic anisotropy, continued from the converged state, 2 runs (20 atoms, 32 k-points, spin-polarised): 2.8 min and 15 min (256-point k-mesh for the non-self-consistent bands) on 4 vCPUs (Intel Xeon).", "Together these used 83 vCPU-minutes."]}}